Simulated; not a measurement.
{"formula": "CuFeCrO4", "space_group": "P4_122", "property": "relaxed structure and formation energy", "method": {"name": "r²SCAN+U (U = 2.5 eV on Fe and 1 eV on Cr)", "program": "dft", "known_error": "On oxides and halides with a U in our tests, it missed measured formation enthalpies by 0.03 eV per atom and volumes by 1% on average. Its competing phases and elements may have used any of our builds. Put on one zero, their energies agreed within 0.13 meV per atom in nine of ten, but about one magnetic run in fifty ended in another state."}, "notes": ["A learned potential took the relaxation's first steps, and DFT finished it. No distortion of lower symmetry was looked for, except any that an order of spins or orbitals brings, so the crystal may be unstable against one.", "The hull is built from a list of measured and predicted phases of these elements, in the same method. Most of those were relaxed by a learned potential and then loosely by DFT, which in a few left the potential's cell as it was.", "The energies of the metals with a U, and of O₂, F₂ and Cl₂, each have a shift that is fitted to measured formation enthalpies.", "A label such as O1 counts that element's sites, in the structure's order.", "The formation energy is relative to fcc Cu, Fe's fitted energy, Cr's fitted energy and O₂'s fitted energy.", "Our list of phases has no other structure of this formula, so none was compared.", "r²SCAN binds monovalent Cu in oxides too weakly against divalent Cu and the metal, by about 0.1 eV for each Cu atom in our test against measurement. So it makes Cu₂O unstable against CuO and Cu, though the real one is stable.", "r²SCAN+U can choose the wrong magnetic order, or give one to a crystal that really has none."], "caution": "Some of these results are doubtful; see the notes after them.", "structure": {"cell": {"a": 6.07, "c": 7.886}, "sites": [["Cu", "4c", 0.2553, 0.2553, 0.375], ["Fe", "4a", 0, 0.2488, 0], ["Cr", "4b", 0.5, 0.2526, 0], ["O", "8d", 0.0331, 0.2548, 0.7467], ["O", "8d", 0.2546, 0.4679, -0.0001]], "relaxed_in": "r²SCAN+U (U = 2.5 eV on Fe and 1 eV on Cr)", "before_relaxation": {"source": "a calculated one from the Open Quantum Materials Database", "space_group": "P4_122", "cell": {"a": 6.015, "c": 7.992}, "sites": [["Cu", "4c", 0.2541, 0.2541, 0.375], ["Fe", "4a", 0, 0.2478, 0], ["Cr", "4b", 0.5, 0.2509, 0], ["O", "8d", 0.0285, 0.2517, 0.7492], ["O", "8d", 0.251, 0.4699, 0]]}}, "values": {"formation_energy_eV_per_atom": -1.639, "energy_above_hull_meV_per_atom": 59, "band_gap_eV": 0.25, "gap_is_direct": false, "least_direct_gap_eV": 0.3, "density_g_per_cm3": 5.38, "volume_Å3_per_atom": 10.38, "magnetic_order": "ferrimagnetic", "kind_of_order_is_decided_in_this_method": true, "net_moment_μB_per_formula_unit": 7.0, "dimensions_of_bonding": 3, "is_polar": false, "nearest_neighbours_Å": {"Cu–O": 1.95, "Cr–O": 1.98, "Fe–O": 2.01}, "neighbours": {"Cu": "4 O (2 at 1.95 and 2 at 2.00 Å) [CuO₄ tetrahedron, angles 103 to 121°]", "Fe": "6 O (2 at 2.01, 2 at 2.03 and 2 at 2.04 Å) [FeO₆ octahedron, angles 81 to 99°]", "Cr": "6 O (4 at 1.98 and 2 at 2.00 Å) [CrO₆ octahedron, angles 83 to 97°]", "O1": "1 Cu at 2.00 Å, 1 Cr at 2.00 Å and 2 Fe at 2.01 and 2.03 Å", "O2": "1 Cu at 1.95 Å, 2 Cr at 1.98 Å and 1 Fe at 2.04 Å"}, "shortest_distances_of_other_pairs_Å": {"Cr–Cr": 2.9, "Fe–Fe": 2.91, "Fe–Cr": 2.93, "Cu–Cr": 3.31, "Cu–Fe": 3.34, "Cu–Cu": 3.56}, "lowest_mixture_of_other_formulas": [{"formula": "Cr2O3", "space_group": "R-3c", "share_of_atoms": 0.357, "formation_energy_eV_per_atom": -2.375, "structure_is_from": "the Materials Project"}, {"formula": "Fe2O3", "space_group": "R-3c", "share_of_atoms": 0.357, "formation_energy_eV_per_atom": -1.703, "structure_is_from": "the Materials Project"}, {"formula": "CuO", "space_group": "C2/c", "share_of_atoms": 0.286, "formation_energy_eV_per_atom": -0.845, "structure_is_from": "the Materials Project"}], "energy_above_that_mixture_meV_per_atom": 59}, "notes_on_the_results": {"notes": ["Through its 4 O, Cu shares corners with 6 Fe and 6 Cr. Through its 6 O, Fe shares edges with 2 Fe and 4 Cr, and corners with 6 Cu. Through its 6 O, Cr shares edges with 4 Fe and 2 Cr, and corners with 6 Cu.", "Occupations of the d shells' natural orbitals, out of 1 for each spin, with U = 1 eV on Cr and 2.5 eV on Fe: Fe, majority 1.00 × 3, 0.99, 0.98 and minority 0.28, 0.27, 0.09 × 2, 0.08; Cr, majority 0.97 × 2, 0.95, 0.32 × 2 and minority 0.25, 0.24, 0.10, 0.09 × 2.", "The electrons with a U may settle in several states, and this is the lowest that a search found in this cell.", "The band gap is indirect, from Γ to a point near k = (0.5, 0, 0.42). Both edges of the gap belong to the majority spin. The least direct gap within one spin lies at a point near k = (0, 0, 0.08). Here k is in the reciprocal axes of the conventional cell.", "The crystal has moments on Cu, which has no U, and in our tests on such compounds so narrow a gap in r²SCAN+U was typically a seventh of HSE06's."]}, "run_times": {"relaxation_and_ground_state": ["The learned potential PET-OMat, first guess at the structure, which DFT may not use (28 atoms): 13 s on 4 vCPUs (AMD EPYC).", "r²SCAN+U single point, 2 runs (28 atoms, spin-polarised): 86 s (36 k-points) and 97 s (64 k-points, light settings) on 4 vCPUs (AMD EPYC).", "r²SCAN+U search for the lowest filling of the orbitals, 3 runs (28 atoms, 8 k-points, spin-polarised, light settings): 26 s to 8.8 min each on 4 vCPUs (AMD EPYC), summing to 9.8 min.", "r²SCAN+U single point, 12 runs (28 atoms): from 19 s (3×3×3 k-mesh, spin-polarised, light settings) to 1.7 min (36 k-points, spin-polarised) on 4 vCPUs (AMD EPYC), summing to 9.0 min.", "r²SCAN+U single point, 40 runs (spin-polarised): from 16 s (28 atoms, 64 k-points, light settings) to 72 s (56 atoms, 72 k-points) on 16 vCPUs (AMD EPYC), summing to 23 min.", "r²SCAN+U relaxation, 7 runs (spin-polarised): from 25 s (28 atoms, 64 k-points, 2 steps) to 3.1 min (28 atoms, 150 k-points, 9 steps) on 16 vCPUs (AMD EPYC), summing to 9.1 min.", "r²SCAN+U single point with band energies, 3 runs (28 atoms, 144 k-points, spin-polarised): from 36 s (bands at 17 k-points) to 56 s (bands at 67 k-points) on 16 vCPUs (AMD EPYC), summing to 2.3 min.", "Together these used 11 vCPU-hours."]}}